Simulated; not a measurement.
{"formula": "ScZr3In", "space_group": "Cmcm", "property": "magnetic ground state among collinear orders", "method": {"name": "r²SCAN", "program": "dft", "known_error": "On metals with no moment on V to Ni or in an f shell in our tests, it told rightly whether a magnet has a net moment or is an antiferromagnet in 4 of 7, gave moments to 7 of 18 that have no magnetic order, and made weak magnets' moments several times too large. Its competing phases and elements may have used any of our builds. Put on one zero, their energies agreed within 0.13 meV per atom in nine of ten, but about one magnetic run in fifty ended in another state."}, "notes": ["The moments are spins alone, and a site's is that within a sphere whose radius is about 0.4 of its atom's shortest bond.", "A label such as Zr2 counts that element's sites, in the structure's order."], "caution": "Some of these results are doubtful; see the notes after them.", "structure": {"cell": {"a": 4.345, "b": 23.655, "c": 4.468}, "sites": [["Sc", "4c", 0, 0.2482, 0.25], ["Zr", "4c", 0, 0.4516, 0.25], ["Zr", "4c", 0, 0.6446, 0.25], ["Zr", "4c", 0, 0.8508, 0.25], ["In", "4c", 0, 0.0511, 0.25]], "relaxed_in": "r²SCAN", "starting_structure": "a calculated one from the Alexandria database"}, "values": {"magnetic_order": "ferromagnetic", "kind_of_order_is_decided_in_this_method": false, "net_moment_μB_per_formula_unit": 0.49, "magnetisation_T": 0.05, "site_moments_μB": {"Sc": 0.08, "Zr2": 0.07, "Zr3": 0.17}, "spin_polarisation_at_fermi_level_percent": -5, "list_of_orders": [{"order": "parallel spins", "energy_meV_per_magnetic_atom": 0}, {"order": "spins opposed in all of the Zr3–Zr3 pairs at 7.40 Å", "energy_meV_per_magnetic_atom": 0.1}, {"order": "no moments", "energy_meV_per_magnetic_atom": 3.0}]}, "ground_state": {"method": "r²SCAN", "program": "dft", "energy_above_hull_meV_per_atom": 114}, "notes_on_the_results": {"notes": ["By their coarse meshes of k-points, the list's energies can be several meV off.", "The polarisation is averaged over about 0.1 eV, and is negative since it favours the minority spin.", "The magnetic order is undecided, since the lowest states are too close to rank with confidence. One of them has opposed spins and no net moment, and the values are for another. DFT often gives a metal weak moments that the real one lacks, so this one's may not be real.", "This is the lowest state found from nine collinear starts. The list's distances and energies, per magnetic atom, are from rougher runs with fewer k-points, on the structure relaxed from parallel spins. With the full k-points, and relaxed only where that promised a gain, the best other state lies 1.0 meV per magnetic atom higher. The atoms that count as magnetic here are 1/3 of the Zr."]}}